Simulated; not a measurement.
{"formula": "C4H5N3O4S", "space_group": "P2_1/c", "property": "refractive index and optical absorption", "method": {"name": "r²SCAN+rVV10 by independent particles, moved to HSE06's gap, without excitons, local fields, phonons or spin–orbit coupling", "program": "dft", "known_error": "In our tests on three crystals of molecules or rare-gas atoms the refractive index was 6 to 9% too high, partly because their relaxed cells are denser than the measured ones."}, "notes": ["Local fields, which are strong in a molecule or a molecular ion, would lower the index most along its bonds, and can halve the birefringence, though they hardly changed a carbonate's.", "The onsets rest on HSE06's gap, which is too narrow in such crystals, and leave out excitons, which lower a real edge and so take back much of that error, or reverse it. In our two tests, that gap lay 0.3 and 0.4 eV above the measured edge of absorption.", "The remaining notes are on the crystal's structure and ground state.", "In a crystal of molecules, the gap in r²SCAN+rVV10 was typically 35 to 45% narrower than by G₀W₀ in our tests."], "values": {"refractive_index_at_long_wavelengths": 1.75, "electronic_permittivity": 3.05, "refractive_index_at_589_nm": 1.78, "refractive_index_at_589_nm_by_polarisation": {"at 23° from a": 1.55, "along b": 1.85, "at 17° from c": 1.92}, "birefringence_at_long_wavelengths": 0.346, "birefringence_at_589_nm": 0.369, "abbe_number": 33, "onset_of_direct_absorption_at_1_per_μm_eV": 4.97, "onset_above_band_gap_eV": 0.83, "onset_of_direct_absorption_at_10_per_μm_eV": 5.05, "direct_absorption_at_589_nm_per_μm": 0, "efficiency_of_an_ideal_solar_cell_0.5_μm_thick_by_direct_absorption_percent": 0.0}, "structure": {"cell": {"a": 3.585, "b": 10.062, "c": 18.687, "beta": 96.36}, "sites": [["C", "4e", 0.0653, 0.1771, 0.3965], ["C", "4e", 0.2407, 0.0401, 0.3832], ["C", "4e", 0.2849, 0.0134, 0.0818], ["C", "4e", 0.3474, 0.1931, 0.1674], ["H", "4e", 0.0871, 0.6075, 0.0154], ["H", "4e", 0.2411, 0.5797, 0.5534], ["H", "4e", 0.2884, 0.2429, 0.7692], ["H", "4e", 0.4363, 0.691, 0.9127], ["H", "4e", 0.4446, 0.1238, 0.708], ["O", "4e", 0.0834, 0.2303, 0.8554], ["O", "4e", 0.1053, 0.689, 0.0449], ["O", "4e", 0.2043, 0.5479, 0.93], ["O", "4e", 0.4048, 0.0308, 0.3283], ["N", "4e", 0.3607, 0.2186, 0.7193], ["N", "4e", 0.416, 0.1174, 0.0534], ["N", "4e", 0.4479, 0.2189, 0.1017], ["S", "4e", 0.196, 0.0301, 0.1709]], "relaxed_in": "r²SCAN+rVV10", "starting_structure": "a measured one from the Crystallography Open Database"}, "ground_state": {"method": "r²SCAN+rVV10", "program": "dft", "energy_above_hull_meV_per_atom": 189, "magnetic_order": "none"}, "notes_on_the_results": {"notes": ["Every transition is moved up by 0.99 eV, which makes the least direct gap 4.13 eV, as in HSE06. That is also its band gap.", "The transition across r²SCAN+rVV10's least direct gap, at Γ, is weak: its Kane energy 2|p|²/m is 0.02 eV, as a mean over polarisations. Several states lie at each end, and the Kane energy is summed over those at one end. The first transition at that point whose mean Kane energy is 1 eV or more lies 0.99 eV higher.", "Direct absorption that is under 1 per μm, but can still matter in a thick piece, begins at the least direct gap of 4.13 eV.", "Some polarisation reaches 1 per μm at 4.22 eV, and each has done so by 4.85 eV. But they don't all reach it at once until 5.00 eV.", "Up to 11 eV, the mean ε₂, smoothed by 0.1 eV, has 6 peaks, of which the lowest in energy and the most prominent are 3.2 at 5.9 eV, 2.7 at 7.2 eV, 1.9 at 8.4 eV and 2.2 at 8.9 eV."]}, "run_times": {"this_property": ["HSE06 single point with band energies (68 atoms, 10 k-points, bands at 3 k-points): 52 s on 32 vCPUs (Intel Xeon).", "r²SCAN+rVV10 single point with independent-particle optics (68 atoms, 24 k-points, 295 bands, k·p interpolation between the k-points): 1.9 min on 16 vCPUs (Intel Xeon).", "r²SCAN+rVV10 single point with independent-particle optics (68 atoms, 24 k-points, 1 k-point for the optics, 95 empty bands): 43 s on 16 vCPUs (Intel Xeon).", "Together these used 70 vCPU-minutes."]}}